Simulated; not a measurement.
{"series": "Capture at the (-4/-5) level of defects on a site of Si in β-Si₃N₄", "what_changes": "the atom that is put in", "about": "These values are gathered from the members' own records, and the series may have further members that aren't given here. A pair of members is compared in the methods that have both. The methods disagree on it if two put it in opposite orders, each by more than any stated margin, and it's otherwise too close to tell if one is within that margin. Signs are counted likewise. A percentage is null where the mean size is within the margin. Agreement between methods doesn't show that they're right.", "quantities": [{"quantity": "the level above the valence band, in eV", "methods_and_checks": ["DFT, in supercells of 120 to 224 sites, with the screened hybrid HSE06, r²SCAN with 1/ε∞ of exact exchange (DD-r²SCAN), the middle-range hybrid HISS and plain r²SCAN. Each has its own band edges and its own curves, along the line between the two charges' minima. A small v is a vacancy. HSE06's levels passed their lab check, missing 55 measured ones, mostly in Si, Ge and GaN, by 0.13 eV on average (10% of the gap), while HISS's and r²SCAN's failed it. HSE06's differences within a host missed by 0.14 eV, nearly their own mean size, its only three in oxides were about 0.4 eV too shallow, and no gate oxide or silicon nitride was checked."], "members": [{"member": "N_Si", "note": "-4 is never the stable charge. Its own record has further notes. The search for starts, in HSE06 or r²SCAN, met a state well under its own lowest N_Si(-4), at this charge or another, in which the host had rearranged further or another defect had formed. That state wasn't taken as a start.", "HSE06": 4.71, "DD-r²SCAN": 5.37, "HISS": 5.3, "r²SCAN": 4.19}, {"member": "As_Si", "note": "-4 is never the stable charge. Its own record has further notes. In As_Si(-4), As has left its site. In As_Si(-5), As has left its site.", "HSE06": 5.37, "DD-r²SCAN": 6.06, "HISS": 6.02, "r²SCAN": 4.8}, {"member": "Tc_Si", "note": "-4 is never the stable charge. Its own record has further notes.", "HSE06": 4.61, "DD-r²SCAN": 5.29, "HISS": 5.23, "r²SCAN": 4.03}, {"member": "Rh_Si", "note": "Its own record has further notes.", "HSE06": 5.6, "DD-r²SCAN": 6.28, "HISS": 6.37, "r²SCAN": 4.89}, {"member": "Ir_Si", "note": "Its own record has further notes.", "HSE06": 5.48, "DD-r²SCAN": 6.11, "HISS": 6.16, "r²SCAN": 4.8}], "agreement": {"margin": 0.03, "all methods": {"on_each_member's_sign": {"agree": 5, "disagree": 0}, "on_each_pair's_order": {"agree": 9, "disagree": 0, "too_close_to_tell": 1}}, "DD-r²SCAN against HSE06": {"on_each_member's_sign": {"agree": 5, "disagree": 0}, "on_each_pair's_order": {"agree": 10, "disagree": 0}, "mean_difference": 0.668, "mean_absolute_difference_as_percent_of_the_mean_size": 13.0, "mean_absolute_difference_in_changes_between_members_as_percent_of_their_mean_size": 5.1}, "HISS against HSE06": {"on_each_member's_sign": {"agree": 5, "disagree": 0}, "on_each_pair's_order": {"agree": 10, "disagree": 0}, "mean_difference": 0.662, "mean_absolute_difference_as_percent_of_the_mean_size": 12.8, "mean_absolute_difference_in_changes_between_members_as_percent_of_their_mean_size": 15.3}, "r²SCAN against HSE06": {"on_each_member's_sign": {"agree": 5, "disagree": 0}, "on_each_pair's_order": {"agree": 9, "disagree": 0, "too_close_to_tell": 1}, "mean_difference": -0.612, "mean_absolute_difference_as_percent_of_the_mean_size": 11.9, "mean_absolute_difference_in_changes_between_members_as_percent_of_their_mean_size": 17.8}}}, {"quantity": "the mean of the two charges' relaxation energies, in eV", "methods_and_checks": ["DFT, in supercells of 120 to 224 sites, with the screened hybrid HSE06, r²SCAN with 1/ε∞ of exact exchange (DD-r²SCAN), the middle-range hybrid HISS and plain r²SCAN. Each has its own band edges and its own curves, along the line between the two charges' minima. A small v is a vacancy. These missed their lab check: 20 in HSE06, mostly in GaN, were too large by 0.17 eV on average (53% of their mean), as an offset and not a factor, though changes within a host were good to 28%."], "members": [{"member": "N_Si", "note": "-4 is never the stable charge. Its own record has further notes.", "HSE06": 1.42, "DD-r²SCAN": 1.5, "HISS": 1.55, "r²SCAN": 1.29}, {"member": "As_Si", "note": "-4 is never the stable charge. Its own record has further notes. In As_Si(-4), As has left its site. In As_Si(-5), As has left its site.", "HSE06": 1.1, "DD-r²SCAN": 1.15, "HISS": 1.18, "r²SCAN": 1.05}, {"member": "Tc_Si", "note": "-4 is never the stable charge. Its own record has further notes.", "HSE06": 0.62, "DD-r²SCAN": 0.63, "HISS": 0.62, "r²SCAN": 0.62}, {"member": "Rh_Si", "note": "Its own record has further notes.", "HSE06": 0.92, "DD-r²SCAN": 0.99, "HISS": 1.1, "r²SCAN": 0.8}, {"member": "Ir_Si", "note": "Its own record has further notes.", "HSE06": 0.78, "DD-r²SCAN": 0.82, "HISS": 0.84, "r²SCAN": 0.75}], "agreement": {"margin": 0.03, "all methods": {"on_each_member's_sign": {"agree": 5, "disagree": 0}, "on_each_pair's_order": {"agree": 10, "disagree": 0}}, "DD-r²SCAN against HSE06": {"on_each_member's_sign": {"agree": 5, "disagree": 0}, "on_each_pair's_order": {"agree": 10, "disagree": 0}, "mean_difference": 0.05, "mean_absolute_difference_as_percent_of_the_mean_size": 5.2, "mean_absolute_difference_in_changes_between_members_as_percent_of_their_mean_size": 8.9}, "HISS against HSE06": {"on_each_member's_sign": {"agree": 5, "disagree": 0}, "on_each_pair's_order": {"agree": 10, "disagree": 0}, "mean_difference": 0.09, "mean_absolute_difference_as_percent_of_the_mean_size": 9.3, "mean_absolute_difference_in_changes_between_members_as_percent_of_their_mean_size": 22.4}, "r²SCAN against HSE06": {"on_each_member's_sign": {"agree": 5, "disagree": 0}, "on_each_pair's_order": {"agree": 10, "disagree": 0}, "mean_difference": -0.066, "mean_absolute_difference_as_percent_of_the_mean_size": 6.8, "mean_absolute_difference_in_changes_between_members_as_percent_of_their_mean_size": 18.2}}}, {"quantity": "the classical barrier to capturing an electron, in eV, where the level is in the gap and the curves give one under 2.5", "methods_and_checks": ["DFT, in supercells of 120 to 224 sites, with the screened hybrid HSE06, r²SCAN with 1/ε∞ of exact exchange (DD-r²SCAN), the middle-range hybrid HISS and plain r²SCAN. Each has its own band edges and its own curves, along the line between the two charges' minima. A small v is a vacancy. These missed their lab check: half of 16 in HSE06 were 0.12 to 2.3 eV where the measured activation energy is under 0.09, so a high one doesn't show that the real capture is slow."], "members": [{"member": "N_Si", "note": "-4 is never the stable charge. Its own record has further notes.", "HSE06": 0.03, "DD-r²SCAN": 0.02, "HISS": 0.0, "r²SCAN": 0.06}, {"member": "As_Si", "note": "-4 is never the stable charge. Its own record has further notes. In As_Si(-4), As has left its site. In As_Si(-5), As has left its site.", "DD-r²SCAN": 0.05}, {"member": "Tc_Si", "note": "-4 is never the stable charge. Its own record has further notes.", "r²SCAN": 0.04}, {"member": "Rh_Si", "note": "Its own record has further notes.", "DD-r²SCAN": 0.03}, {"member": "Ir_Si", "note": "Its own record has further notes.", "HSE06": 0.08, "DD-r²SCAN": 0.0, "HISS": 0.05}]}]}